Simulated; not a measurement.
{"formula": "Y4PtBi", "space_group": "P2_1/m", "property": "a calculation that gave no result", "of": {"calculation": "the spins' linear response", "settings": {"transition": "Curie", "functional": "r2SCAN"}}, "method": {"name": "the spins' linear response, for the crystal as relaxed in r²SCAN", "program": "dft"}, "caution": "The crystal's structure or ground state is in some doubt; see the notes after the results.", "structure": {"cell": {"a": 6.253, "b": 6.648, "c": 8.723, "beta": 109.69}, "sites": [["Y", "2e", 0.0629, 0.25, 0.4], ["Y", "2e", 0.1018, 0.25, 0.8884], ["Y", "4f", 0.4948, 0.0007, 0.296], ["Pt", "2e", 0.7674, 0.25, 0.5713], ["Bi", "2e", 0.7, 0.25, 0.0445]], "relaxed_in": "r²SCAN", "starting_structure": "a calculated one from the Alexandria database"}, "ground_state": {"method": "r²SCAN", "program": "dft", "energy_above_hull_meV_per_atom": 66, "magnetic_order": "ferromagnetic", "kind_of_order_is_decided_in_this_method": false}, "notes_on_the_results": {"notes": ["The calculation in r²SCAN gave no ordering temperature. In this calculation the moments die, so there is nothing to couple.", "The remaining notes are on the crystal's structure and ground state.", "The magnetic order is undecided, since a rougher run with opposed spins, which are slight within the atomic spheres, ended near or below parallel spins and wasn't followed up. DFT often gives a metal weak moments that the real one lacks, so this one's may not be real.", "The moments vanish in a run with spin–orbit coupling, so the magnetic order that is given may exist only without it."]}, "run_times": {"this_calculation": ["r²SCAN single point (12 atoms, 54 k-points, spin-polarised, light settings): 23 s on 4 vCPUs (AMD EPYC)."]}}